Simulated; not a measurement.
{"formula": "Ti2VO4", "space_group": "Fdd2", "property": "surface energy and band edges", "of": {"face": "(0 3 1)", "terminations": ["TiVO3 (out of Ti2VO4), with Ti2VO4 at 1.46 Å beneath it as cut", "TiO (out of Ti2VO4), with Ti2VO4 at 1.45 Å beneath it as cut"]}, "method": {"name": "r²SCAN+U (U = 1.4 eV on Ti and 1 eV on V) on a slab", "program": "dft"}, "notes": ["Those differ slightly, which adds to the error of any difference between the runs, and can by itself fail a check.", "The cut isn't flat, but goes round some atoms.", "The cut breaks 17.7 Ti–O (1.94 to 2.24 Å) and 7.9 V–O (2.07 to 2.12 Å) bonds per nm², for the two new faces together.", "The slab's two sides differ, so its energy and stress are their means, and any pair of numbers is in the order of the terminations.", "In the slab's middle, the orbitals that have a U started from the crystal's own filling. Near its faces they went on from a thinner slab's, which had started from that too. The free atoms were slightly shaken. The outer ions' other fillings weren't searched, and one may lie lower.", "The slab is bare and stoichiometric. A learned potential (PET-OMat) chose its cut and starting positions, from which r²SCAN+U relaxed it, with its middle held.", "The remaining notes are on the crystal's structure and ground state.", "In our tests on oxides, the gap in r²SCAN with a U missed measured ones by 0.5 eV on average, and was about as often too wide as too narrow.", "r²SCAN+U can choose the wrong magnetic order, or give one to a crystal that really has none."], "caution": "Some of these results are doubtful; see the notes after them.", "structure": {"cell": {"a": 9.823, "b": 9.999, "c": 6.056}, "sites": [["Ti", "16b", 0.027, 0.2547, 0], ["V", "8a", 0, 0, 0.2346], ["O", "16b", 0.1025, 0.3315, 0.2665], ["O", "16b", 0.1226, 0.3312, 0.7272]], "relaxed_in": "r²SCAN+U (U = 1.4 eV on Ti and 1 eV on V)", "starting_structure": "a calculated one from the Alexandria database", "slab": {"atoms": 168, "thickness_A": 17.5, "surface_cell": {"a": 9.82, "b": 10.37, "gamma": 90.0}}}, "values": {"mean_surface_energy_J_per_m2": null, "ionisation_energy_eV": null, "electron_affinity_eV": null}, "ground_state": {"method": "r²SCAN+U", "program": "dft", "energy_above_hull_meV_per_atom": 49, "magnetic_order": "ferrimagnetic"}, "notes_on_the_results": {"notes": ["The slab, or the cell that it's set against, may not have kept the crystal's state of spins and orbitals. So its figures are unreliable, and none is given as a value.", "The remaining notes are on the crystal's structure and ground state.", "The lowest calculated mixture of competing phases rests on the fitted energy of V, with which that metal's compounds are usually off by 0.1 eV for each of its atoms, and seldom by over 0.3. Alloys and other metal-rich compounds of V are left out in r²SCAN+U, and one of them might lower the mixture."], "on_the_method": {"known_error": "None applies, since it gives no value."}}, "run_times": {"this_property": ["The learned potential PET-OMat, first guess at the structure, which DFT may not use (14 atoms): 12 s on 4 vCPUs (AMD EPYC).", "The learned potential PET-OMat, screening and relaxations of candidate slabs, 5 runs: from 8 s (at most 96 atoms) to 3.8 min (at most 96 atoms, 13 faces) on 16 vCPUs (Intel Xeon), summing to 8.6 min.", "r²SCAN+U relaxation in a fixed cell, 3 runs (spin-polarised): from 58 s (14 atoms, 200 k-points, 5 steps) to 3.8 min (42 atoms, 16 k-points, cell with vacuum, 6 steps) on 16 vCPUs, summing to 7.7 min.", "r²SCAN+U relaxation in a fixed cell (14 atoms, 175 k-points, spin-polarised, 5 steps): 2.7 min on 4 vCPUs (Intel Xeon 6975P-C).", "r²SCAN+U single point, 3 runs (spin-polarised): from 27 s (14 atoms, 175 k-points) to 4.2 min (42 atoms, 25 k-points, cell with vacuum) on 4 vCPUs (Intel Xeon), summing to 6.0 min.", "r²SCAN+U single point (42 atoms, 25 k-points, spin-polarised, cell with vacuum): 5 s on one H100 GPU.", "r²SCAN+U relaxation in a fixed cell, 4 runs (spin-polarised): from 69 s (14 atoms, 216 k-points, 5 steps) to 48 min (112 atoms, 9 k-points, cell with vacuum, 14 steps) on 16 vCPUs (Intel Xeon), summing to 64 min.", "r²SCAN+U relaxation in a fixed cell (168 atoms, 9 k-points, spin-polarised, cell with vacuum, 13 steps): 18 min on 32 vCPUs (AMD EPYC).", "r²SCAN+U single point, 12 runs (spin-polarised): from 27 s (42 atoms, 9 k-points, cell with vacuum) to 56 min (168 atoms, 9 k-points, cell with vacuum) on 16 vCPUs (Intel Xeon), summing to 2.7 h.", "r²SCAN+U single point (14 atoms, 216 k-points, spin-polarised): 62 s on 4 vCPUs (Intel Xeon).", "r²SCAN+U single point (168 atoms, 36 k-points, spin-polarised, cell with vacuum): 53 min on 32 vCPUs (Intel Xeon).", "r²SCAN+U single point with band energies, 3 runs (spin-polarised, cell with vacuum): from 6.9 min (70 atoms, 25 k-points, bands at 38 k-points) to 20 min (168 atoms, 9 k-points, bands at 14 k-points) on 16 vCPUs (Intel Xeon), summing to 34 min.", "r²SCAN+U single point with band energies, 2 runs (14 atoms, bands at 1 k-point, spin-polarised): 16 s (45 k-points) and 26 s (5×5×5 k-mesh) on 4 vCPUs (Intel Xeon).", "HSE06 single point with band energies (14 atoms, 45 k-points, bands at 5 k-points, spin-polarised): 65 s on 16 vCPUs (AMD EPYC).", "HSE06 single point, 2 runs (42 atoms, 9 k-points, spin-polarised, cell with vacuum): 48 to 65 min each on 16 vCPUs (Intel Xeon).", "r²SCAN+U single point, unfinished (168 atoms, 36 k-points, spin-polarised, cell with vacuum): 48 min on 32 vCPUs (Intel Xeon).", "r²SCAN+U single point, with its SCF unconverged (168 atoms, 9 k-points, spin-polarised, cell with vacuum): 1.8 h on 32 vCPUs (Intel Xeon).", "r²SCAN+U single point (168 atoms, 9 k-points, spin-polarised, cell with vacuum): 3.9 h on 32 vCPUs (AMD EPYC).", "Together these used 351 vCPU-hours and 5 s of an H100.", "These runs were for 5 cuts of its faces together."]}}